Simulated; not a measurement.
{"material": "amorphous Al₅₀La₃₀Y₁₃Ti₇ oxide", "family": "amorphous high-κ oxides", "design": {"base": "Al", "second": "Ti", "second_percent": 7, "third": "La", "third_percent": 30, "fourth": "Y", "fourth_percent": 13, "nitrogen": 0}, "nominal_atomic_percent": {"Al": 19.72, "La": 11.83, "O": 60.55, "Ti": 2.76, "Y": 5.13}, "method": "One cell of this glass, which learned potentials quenched from the melt and DFT then relaxed. One cell's values scatter about the glass's. Springs kept the hot anions from pairing. So fast a quench leaves more disorder than a real glass has, and the composition may really crystallise or unmix. VASP then calculated the cells in r²SCAN+rVV10 at one k-point, without spin. A cell counts as relaxed if no force is over 0.15 eV/Å. A learned potential proposes how the ions follow a strain or a field, and directions in which it slides are pinned. That can leave one cell's modulus a fifth too high. The moduli are Voigt's averages, an upper bound. Neighbours are counted within 1.32 times the cation's usual distance to its three nearest anions, and their means are over the cations. The mean bond length averages each kind of bond's median. The formation energy is from the elements' crystals and molecules, whose runs had their own cutoff and k-meshes, with no correction. The electrons' responses are plain r²SCAN's. The spectrum is of independent electrons on a finer mesh, with the empty bands raised by HSE06's shift. Tauc's line is fitted where α is 30,000 to 200,000 per cm, and no gap is given where it ends well below the cells' lowest transitions. The index is at 633 nm, from ε∞ in a finite field, with that spectrum's dispersion.", "check_against_measurements": {"summary": "Against measurements on dense films and bulk glasses of oxides and oxynitrides, this method's mean error, and its root-mean-square error in a change, were: density 1% low and 5% (45 cases); Young's modulus 18% low and 21% (29 cases); index 1% high and 3% (34 cases); dielectric constant κ 3% low and 37% (76 cases); Tauc gap 13% low and 23% (31 cases, and 1 with no value). Over amorphous materials of all sorts, they were 1% high and 2% for 50 bond lengths, and 1% high and 13% for 53 coordination numbers. No formation energy or thermal conductivity was compared.", "properties": {"density": {"bar": "met", "least_change_taken_as_resolved": "12%"}, "Young's modulus": {"bar": "missed, with an error in a change of 21% (23% among films), against a bar of 11% and 64% for predicting no change", "least_change_taken_as_resolved": "26%"}, "refractive index": {"bar": "missed, with an error in a change of 4.1% among films, against a bar of 3.5% and 19% for predicting no change", "least_change_taken_as_resolved": "7%"}, "dielectric constant κ": {"bar": "missed, with an error in a change of 37% (45% among films), against a bar of 15% and 90% for predicting no change", "least_change_taken_as_resolved": "57%"}, "Tauc gap": {"bar": "missed, with an error in a change of 23%, against a bar of 9% and 39% for predicting no change", "least_change_taken_as_resolved": "26%"}, "mean bond length": {"bar": "missed, with an error in a change of 2.7% among films, against a bar of 2% and 22% for predicting no change", "least_change_taken_as_resolved": "4%"}, "mean coordination number": {"bar": "missed, with an error in a change of 13% (15% among films), against a bar of 10% and 69% for predicting no change", "least_change_taken_as_resolved": "17%"}}}, "known_limit": "In the comparison with measurements, five of nine films with much La or Zr had a calculated κ of 1.6 to 1.8 times the measured one, though two of LaLuO₃ had a third too little. So a rise in κ that comes from adding either may not be real.", "atoms_in_the_cell": {"Al": 19, "La": 12, "O": 60, "Ti": 3, "Y": 5}, "density_g_per_cm3": 4.866, "youngs_modulus_gpa": 121.927, "mean_coordination": 5.821, "mean_bond_length_angstrom": 2.2, "formation_energy_ev_per_atom": -3.514, "bulk_modulus_gpa": 102.113, "shear_modulus_gpa": 46.859, "failures": [], "structure_from_the_learned_potential": {"cubic_cell_side_angstrom": 10.854, "positions_angstrom": {"Al": [[1.744, 6.718, 7.983], [2.026, 1.172, 2.785], [9.697, 2.307, 9.237], [0.138, 3.526, 1.616], [2.967, 9.082, 9.327], [8.606, 3.988, 3.693], [8.982, 8.187, 10.296], [3.925, 4.531, 0.844], [4.682, 6.162, 9.046], [1.25, 0.51, 7.537], [1.237, 4.818, 5.748], [2.951, 5.912, 3.594], [4.199, 0.787, 7.935], [6.97, 6.924, 7.802], [4.179, 0.063, 4.592], [4.133, 1.145, 0.247], [9.897, 3.462, 6.704], [9.339, 6.37, 5.452], [2.276, 2.361, 5.576]], "La": [[0.443, 0.035, 0.234], [4.329, 8.43, 6.361], [7.172, 1.528, 6.291], [1.114, 8.473, 4.291], [10.1, 1.056, 4.048], [10.42, 9.041, 7.679], [6.672, 10.029, 9.124], [1.988, 3.377, 9.166], [6.212, 6.513, 3.946], [5.305, 2.788, 3.087], [6.399, 3.397, 9.469], [7.049, 10.142, 2.237]], "O": [[10.303, 5.228, 6.363], [2.397, 4.867, 0.107], [3.193, 7.278, 8.916], [5.41, 8.03, 1.942], [4.272, 9.899, 8.484], [1.669, 9.956, 8.525], [1.162, 2.661, 2.749], [0.248, 1.244, 8.745], [3.443, 1.434, 9.512], [5.198, 6.327, 7.247], [8.651, 2.598, 7.716], [8.588, 3.543, 10.395], [2.438, 8.914, 0.135], [2.104, 5.167, 7.282], [9.305, 5.609, 3.84], [5.858, 1.403, 8.312], [6.005, 8.698, 4.577], [2.921, 3.941, 5.306], [1.358, 5.895, 4.374], [6.981, 1.822, 1.511], [4.064, 6.26, 4.969], [5.514, 3.677, 5.863], [3.985, 4.846, 2.577], [10.632, 3.751, 8.458], [1.593, 7.881, 6.688], [4.284, 4.385, 8.432], [8.047, 0.094, 4.401], [8.892, 3.05, 5.159], [8.906, 6.611, 0.262], [0.63, 2.999, 5.846], [10.364, 9.143, 10.096], [5.194, 10.609, 0.419], [3.287, 9.455, 4.291], [9.855, 8.055, 5.401], [0.956, 10.649, 2.976], [0.516, 6.637, 9.228], [6.96, 4.291, 3.249], [7.7, 6.631, 6.016], [8.708, 1.03, 10.112], [5.204, 0.412, 3.245], [7.929, 7.419, 2.522], [4.517, 2.847, 0.752], [0.463, 10.804, 6.075], [2.84, 0.681, 1.353], [2.648, 1.56, 7.118], [9.355, 0.465, 1.778], [0.075, 2.511, 0.159], [2.976, 1.395, 4.283], [10.846, 5.269, 1.429], [7.629, 8.992, 0.161], [2.612, 7.291, 2.48], [8.306, 10.501, 7.256], [5.919, 7.439, 9.408], [7.343, 5.284, 8.562], [6.454, 8.605, 7.252], [9.412, 3.101, 2.407], [4.796, 0.267, 6.197], [10.729, 7.887, 2.083], [8.62, 7.613, 8.627], [5.114, 5.398, 10.726]], "Ti": [[8.623, 1.959, 0.885], [9.545, 6.603, 2.137], [4.296, 4.778, 6.477]], "Y": [[7.809, 9.081, 5.643], [6.582, 7.002, 0.554], [9.413, 5.387, 9.285], [1.409, 6.855, 0.557], [3.718, 9.275, 1.924]]}}, "structure_relaxed_by_dft": {"cubic_cell_side_angstrom": 10.835, "positions_angstrom": {"Al": [[1.738, 6.692, 7.969], [2.03, 1.172, 2.791], [9.678, 2.297, 9.225], [0.149, 3.523, 1.617], [2.968, 9.059, 9.309], [8.586, 3.991, 3.675], [8.985, 8.166, 10.28], [3.909, 4.529, 0.834], [4.682, 6.139, 9.015], [1.251, 0.51, 7.524], [1.229, 4.806, 5.741], [2.934, 5.899, 3.581], [4.188, 0.786, 7.924], [6.955, 6.914, 7.783], [4.183, 0.06, 4.592], [4.126, 1.137, 0.247], [9.868, 3.457, 6.692], [9.316, 6.361, 5.447], [2.267, 2.35, 5.567]], "La": [[0.456, 0.026, 0.242], [4.312, 8.407, 6.362], [7.145, 1.532, 6.285], [1.104, 8.466, 4.287], [10.079, 1.055, 4.044], [10.408, 9.038, 7.665], [6.667, 10.003, 9.109], [1.99, 3.359, 9.167], [6.183, 6.52, 3.923], [5.289, 2.791, 3.077], [6.4, 3.378, 9.494], [7.042, 10.118, 2.231]], "O": [[10.274, 5.224, 6.374], [2.384, 4.875, 0.099], [3.191, 7.263, 8.886], [5.4, 7.987, 1.921], [4.268, 9.882, 8.467], [1.674, 9.929, 8.498], [1.163, 2.659, 2.76], [0.216, 1.204, 8.724], [3.409, 1.406, 9.5], [5.195, 6.308, 7.219], [8.62, 2.609, 7.711], [8.607, 3.534, 10.378], [2.448, 8.904, 0.138], [2.103, 5.143, 7.272], [9.287, 5.602, 3.841], [5.835, 1.419, 8.318], [5.974, 8.711, 4.554], [2.91, 3.93, 5.295], [1.346, 5.878, 4.365], [6.962, 1.837, 1.504], [4.049, 6.254, 4.955], [5.505, 3.641, 5.804], [3.968, 4.832, 2.569], [10.625, 3.723, 8.437], [1.57, 7.854, 6.672], [4.295, 4.366, 8.401], [8.026, 0.117, 4.395], [8.859, 3.058, 5.147], [8.903, 6.594, 0.264], [0.619, 2.99, 5.834], [10.394, 9.082, 10.106], [5.201, 10.593, 0.418], [3.278, 9.438, 4.298], [9.827, 8.049, 5.39], [0.953, 10.631, 2.966], [0.508, 6.612, 9.208], [6.948, 4.308, 3.207], [7.677, 6.617, 6.011], [8.686, 1.024, 10.099], [5.19, 0.423, 3.237], [7.927, 7.435, 2.53], [4.504, 2.847, 0.72], [0.478, 10.785, 6.045], [2.839, 0.677, 1.358], [2.645, 1.559, 7.111], [9.332, 0.454, 1.784], [0.11, 2.505, 0.159], [2.976, 1.383, 4.286], [10.824, 5.264, 1.442], [7.635, 8.977, 0.157], [2.602, 7.281, 2.475], [8.292, 10.491, 7.239], [5.897, 7.438, 9.382], [7.311, 5.292, 8.58], [6.439, 8.591, 7.229], [9.399, 3.1, 2.398], [4.795, 0.277, 6.196], [10.715, 7.886, 2.095], [8.599, 7.624, 8.606], [5.105, 5.386, 10.698]], "Ti": [[8.612, 1.947, 0.898], [9.531, 6.6, 2.14], [4.294, 4.749, 6.45]], "Y": [[7.785, 9.074, 5.626], [6.582, 6.973, 0.529], [9.402, 5.373, 9.251], [1.385, 6.868, 0.551], [3.717, 9.249, 1.933]]}}, "run_times": ["melt and quench on the learned potential PET-MAD-S 1.6 (with VASP's single points, to correct its pressure), 6 runs (96 to 99 atoms): 6,142 to 7,224 s each on 4 vCPUs (AMD EPYC).", "r²SCAN+rVV10 relaxation in VASP, 6 runs (96 to 99 atoms): 430 to 1,306 s each on 16 vCPUs (AMD EPYC).", "r²SCAN response to a field in VASP, 4 runs (96 to 99 atoms): 1,350 to 2,498 s each on 16 vCPUs (AMD EPYC, Intel Xeon).", "r²SCAN+rVV10 force constants in VASP, 4 runs (96 to 99 atoms): 600 to 969 s each on 16 vCPUs (AMD EPYC).", "r²SCAN+rVV10 elastic constants in VASP, 6 runs (96 to 99 atoms): 941 to 1,394 s each on 16 vCPUs (AMD EPYC, Intel Xeon).", "HSE06 levels in VASP, 4 runs (96 to 99 atoms): 126 to 350 s each on 16 vCPUs (AMD EPYC, Intel Xeon).", "r²SCAN optical spectrum in VASP, 4 runs (96 to 99 atoms): 718 to 1,206 s each on 16 vCPUs (AMD EPYC, Intel Xeon).", "r²SCAN response to a field in VASP (again, by damped steps, as the Born charges had missed their sum rule) (96 atoms): 2,529 s on 16 vCPUs (AMD EPYC)."]}